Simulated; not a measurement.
{"formula": "Ca2CePuN4", "space_group": "P2/m", "property": "effective masses", "method": {"name": "r²SCAN without spin–orbit coupling or phonons, as the bare bands' conductivity masses, averaged over each edge's carriers at 300 K", "program": "The DFT code and BoltzTraP2 26.3.1", "known_error": "We have no test on magnets or on bands as narrow as its electrons', whose masses depend strongly on the functional, and whose real carriers often hop as small polarons."}, "notes": ["A carrier's mass is the harmonic mean over directions.", "The distance to the next band is the least at one k-point, among the states within 0.1 eV of the edge.", "A density-of-states mass is that of one band with both spins which would hold as many carriers.", "The moments are held in their order, which a real crystal may have lost at 300 K. Another order, even of nearly the same energy, can halve or double a heavy mass.", "In reality an actinide's 5f bands are much changed by spin–orbit coupling and by correlation, which are left out, so the figures for any edge that is made of them are only a rough guide.", "Coordinates of k are in the reciprocal axes of the conventional cell.", "The remaining notes are on the crystal's structure and ground state.", "A partly filled 5f shell has several states in r²SCAN, and a calculation can end in one that is up to 0.1 eV per atom above the lowest, with another gap and another ranking of the magnetic orders.", "r²SCAN puts the filled 5f levels of plutonium too high and the empty ones too low, so the real gap may be much wider than r²SCAN's.", "r²SCAN can choose the wrong magnetic order, or give one to a crystal that really has none."], "caution": "Some of these results are doubtful; see the notes after them.", "structure": {"cell": {"a": 6.065, "b": 3.528, "c": 6.128, "beta": 110.08}, "sites": [["Ca", "1a", 0, 0, 0], ["Ca", "1f", 0, 0.5, 0.5], ["Ce", "1e", 0.5, 0.5, 0], ["Pu", "1g", 0.5, 0, 0.5], ["N", "2m", 0.2769, 0, 0.7584], ["N", "2n", 0.2812, 0.5, 0.2687]], "relaxed_in": "r²SCAN", "starting_structure": "a calculated one from the Alexandria database"}, "values": {"electron_mass_mₑ": 8.1, "electron_masses_by_direction_mₑ": {"along b": 5.9, "at 8° from the normal to the ab plane": 8.2, "at 8° from a": 12}, "electron_density_of_states_mass_mₑ": 5.1, "effective_density_of_conduction_states_at_300_K_per_cm3": 2.9e+20, "conduction_bottom_at": "zone-boundary point k = (0, 0.5, 0.5)", "distance_to_the_next_conduction_band_of_its_spin_eV": 0.0, "distance_to_the_conduction_bottom_of_the_other_spin_eV": 0.26, "hole_mass_mₑ": 1.0, "hole_masses_by_direction_mₑ": {"at 10° from c": 0.63, "along b": 0.95, "at 10° from the normal to the bc plane": 3.3}, "hole_density_of_states_mass_mₑ": 0.7, "effective_density_of_valence_states_at_300_K_per_cm3": 1.5e+19, "valence_top_at": "zone-boundary point k = (0.5, 0.5, −0.5)", "distance_to_the_next_valence_band_of_its_spin_eV": 0.14, "distance_to_the_valence_top_of_the_other_spin_eV": 0.93}, "ground_state": {"method": "r²SCAN", "program": "dft", "energy_above_hull_meV_per_atom": 0, "magnetic_order": "ferromagnetic", "kind_of_order_is_decided_in_this_method": false}, "notes_on_the_results": {"notes": ["HSE06 puts the conduction bottom at zone-boundary point k = (0.5, 0.5, −0.5), so the electrons' masses may differ from these.", "The gap of these bands, 0.60 eV, is well under HSE06's, 1.41, so their edges may be other states than the real ones, or have other shapes.", "The conduction band may be cerium's 4f, which r²SCAN misplaces.", "A check of the slopes at some points suggests that the interpolation makes the electrons about 8% too heavy.", "The remaining notes are on the crystal's structure and ground state.", "The ground state's moments on plutonium are the spins alone, without the orbital moments that spin–orbit coupling brings. The real moments on plutonium, and their order, may be quite different, or they may vanish.", "The magnetic order is undecided, since the lowest states are too close to rank with confidence.", "The gap depends on the order: in r²SCAN and on the same k-points, another state, with opposed spins and no net moment, has a gap that is 0.15 eV wider."]}, "run_times": {"this_property": ["r²SCAN single point with band energies, 5 runs (8 atoms, 324 k-points, spin-polarised): from 48 s (bands at 126 k-points) to 77 s (bands at 320 k-points) on 16 vCPUs (Intel Xeon), summing to 5.4 min.", "BoltzTraP2, band interpolation and Boltzmann transport (8 atoms, 11 bands, 612 irreducible k-points): 15 s on 4 vCPUs (AMD EPYC).", "Together these used 87 vCPU-minutes."]}}